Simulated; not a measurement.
{"formula": "GdScO3", "space_group": "Pnma", "property": "the gap in a hybrid made for molecules, with unscreened exchange at long range", "method": {"name": "a long-range corrected hybrid, starting from the crystal as relaxed in r²SCAN", "program": "dft", "settings": {"hybrid": "CAM-B3LYP"}, "run_in": "CAM-B3LYP", "as_run": ["The DFT code calculated the crystal as relaxed in r²SCAN, with no atom moved and in its magnetic order, in CAM-B3LYP, which has 19% exact exchange at short range and 65% at long range, with parameters fitted to molecules."], "in_general": "CAM-B3LYP (Yanai et al., 2004) and LC-ωPBE (Vydrov and Scuseria, 2006) lack a crystal's screening. Spin–orbit coupling and zero-point motion are left out. Allowing for those, in our tests CAM-B3LYP's gaps were 1 to 3 eV too wide in semiconductors and main-group oxides, and LC-ωPBE's 4 to 5, reaching 5 and 7 with partly filled d shells. CAM-B3LYP was within about 1 eV in alkali halides and alkaline-earth fluorides. The DFT code gives the levels and the moments. Our own scripts find the band edges, taking levels between the k-mesh's points from a like hybrid of shorter range."}, "notes": ["The DFT code calculated the crystal as relaxed in r²SCAN, with no atom moved and in its magnetic order, in CAM-B3LYP, which has 19% exact exchange at short range and 65% at long range, with parameters fitted to molecules."], "values": {"band_gap_by_CAM-B3LYP_in_eV": 9.41}, "structure": {"cell": {"a": 5.75, "b": 7.944, "c": 5.479}, "sites": [["Gd", "4c", 0.0609, 0.25, 0.4819], ["Sc", "4a", 0, 0, 0], ["O", "4c", 0.4498, 0.25, 0.6221], ["O", "8d", 0.1953, 0.5638, 0.6929]], "relaxed_in": "r²SCAN", "starting_structure": "a measured one from the Crystallography Open Database"}, "notes_on_the_results": {"notes": ["Band gap (CAM-B3LYP): 9.41 eV, direct, at Γ. r²SCAN's own gap is 4.62 eV, and direct.", "Moments in CAM-B3LYP: Gd 6.85 (6.85 before) μB, with a net moment of 0.00 μB per formula unit."]}, "run_times": {"this_calculation": ["CAM-B3LYP single point (20 atoms, 24 k-points, spin-polarised): 2.3 min on 16 vCPUs (AMD EPYC).", "The DFT code, double-range-separated hybrid single point with band energies (20 atoms, 24 k-points, bands at 5 k-points, spin-polarised): 2.6 min on 16 vCPUs (AMD EPYC).", "Together these used 78 vCPU-minutes."]}}